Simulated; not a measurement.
{"formula": "MgF2", "space_group": "Pa-3", "property": "Seebeck coefficient against doping and temperature", "of": {"carriers": "holes"}, "method": {"name": "Boltzmann equation at a constant relaxation time, on r²SCAN's bands with spin–orbit coupling", "program": "The DFT code and BoltzTraP2 26.3.1"}, "notes": ["BoltzTraP2 interpolated the bands from 53 k-points that symmetry leaves distinct, and misses further points near the edges by about 1 meV.", "Each mass is that of one parabolic band with as many holes and the same conductivity or Seebeck coefficient.", "While one sign of carrier conducts, the coefficient depends on how the relaxation time changes with energy, and not on its length. The second set of values has scattering in proportion to the density of states, which in doped crystals missed measurements by more, nearly always falling short, and sometimes had the wrong sign.", "Doping only moves the Fermi level in the static crystal's bands, which is crude at 10²¹ per cm³. Phonon drag and polarons are left out, and whether the crystal can be so doped or so heated isn't calculated.", "The remaining notes are on the crystal's structure and ground state.", "A real form can lie above another if it is made at high pressure or temperature. DFT can also misrank two forms, as r²SCAN puts rutile above anatase, and hcp Co above bcc.", "The gap of a halide in r²SCAN is typically 25 to 35% too narrow, by our tests."], "caution": "Some of these results are doubtful; see the notes after them.", "structure": {"cell": {"a": 4.936}, "sites": [["Mg", "4a", 0, 0, 0], ["F", "8c", 0.341, 0.341, 0.341]], "relaxed_in": "r²SCAN", "starting_structure": "a calculated one from the Materials Project"}, "values": {"net_doping_per_cm3": [1e+18, 1e+19, 1e+20, 1e+21], "seebeck_coefficient_microvolt_per_K": {"300 K": [821, 623, 426, 235], "600 K": [902, 703, 505, 308], "900 K": [932, 734, 536, 337]}, "seebeck_coefficient_with_scattering_by_density_of_states_microvolt_per_K": {"300 K": [741, 543, 347, 167], "600 K": [852, 654, 456, 263], "900 K": [906, 708, 509, 313]}, "conductivity_over_relaxation_time_1e18_per_ohm_m_s": {"300 K": [0.0039, 0.039, 0.39, 3.8], "600 K": [0.0032, 0.032, 0.32, 3.1], "900 K": [0.0027, 0.027, 0.27, 2.7]}, "fermi_level_below_the_valence_band_top_eV": {"300 K": [-0.18, -0.12, -0.06, 0.01], "600 K": [-0.42, -0.3, -0.18, -0.06], "900 K": [-0.68, -0.5, -0.32, -0.14]}, "conductivity_mass_in_electron_masses": {"300 K": [7.3, 7.3, 7.3, 7.4], "600 K": [8.8, 8.8, 8.8, 9.0], "900 K": [10, 10, 10, 11]}, "seebeck_mass_in_electron_masses": {"300 K": [13, 13, 13, 13], "600 K": [12, 12, 12, 12], "900 K": [10, 10, 9.9, 9.8]}, "highest_power_factor_over_relaxation_time_1e10_W_per_m_K2_s": {"300 K": 21, "600 K": 30, "900 K": 30}, "doping_at_that_power_factor_per_cm3": {"300 K": 1e+21, "600 K": 1e+21, "900 K": 1e+21}, "seebeck_coefficient_at_that_power_factor_microvolt_per_K": {"300 K": 235, "600 K": 308, "900 K": 337}, "gap_of_these_bands_eV": 8.02}, "ground_state": {"method": "r²SCAN", "program": "dft", "energy_above_hull_meV_per_atom": 57, "magnetic_order": "none"}, "notes_on_the_results": {"notes": ["The holes are so heavy that they may hop rather than move in bands, which the calculation assumes.", "The bands have a gap of 8.02 eV, against a gap of 8.03 eV without spin–orbit coupling.", "Within 0.3 eV of their top, the valence bands have maxima at Γ (one valley, shared by 2 bands), at Γ (one valley, 0.04 eV lower), at X (3 valleys, 0.08 eV lower) and at M (3 valleys, 0.29 eV lower). Valleys with a barrier of under 15 meV between them count as one.", "The highest power factor is sought among the dopings of 10¹⁷ to 10²¹ per cm³ that give the coefficient the carriers' own sign, and leave the Fermi level within 0.5 eV of the gap. At 300, 600 and 900 K it is still rising at one of those limits.", "The remaining notes are on the crystal's structure and ground state.", "The crystal lies 57 meV per atom above another structure of this formula, one from the Materials Project in space group P4_2/mnm."], "on_the_method": {"known_error": "In our only tests with gaps over 1 eV in r²SCAN, on three oxides and TiCoSb, whose gaps reach 2.2 eV, it fell short of all 14 measured coefficients, typically by a third."}}, "run_times": {"this_property": ["r²SCAN+SOC single point with band energies, 2 runs (12 atoms, 5×5×5 k-mesh, bands at 35 k-points): 7 to 8 s each on 16 vCPUs (AMD EPYC).", "r²SCAN+SOC single point with band energies (12 atoms, 5×5×5 k-mesh, bands at 7 k-points): 8 s on 4 vCPUs (AMD EPYC).", "BoltzTraP2, band interpolation and Boltzmann transport (12 atoms, 14 bands, 53 irreducible k-points): 5 s on 4 vCPUs (AMD EPYC).", "BoltzTraP2, band interpolation and search for valleys (12 atoms, 14 bands, 53 irreducible k-points): 2 s on 4 vCPUs (AMD EPYC).", "Together these used 5.0 vCPU-minutes."]}}